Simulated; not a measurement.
{"formula": "Tl3SbS4", "space_group": "P-1", "property": "electric field gradients and quadrupole couplings", "method": {"name": "r²SCAN+rVV10", "program": "dft", "known_error": "In our tests on 74 crystals, 83 quadrupole couplings of various elements lay typically 10% from the measured ones, and within 25% four times in five, though small ones can be far off."}, "notes": ["The gradients are for atoms at rest. Vzz is the tensor's principal value of largest size. A coupling is the size of eQVzz/h, for the isotope's tabulated quadrupole moment Q (Stone, IAEA, INDC(NDS)-0833, 2021). A site's number counts its element's sites in the structure's order.", "Spin–orbit coupling is left out, which can move the gradients at and beside Tl and Sb. In our tests it moved some heavy elements' by next to nothing, and Bi's in Bi₂Se₃ by over half.", "We haven't compared a gradient at Tl1, Tl2 and Tl3 with measurement, so the known error doesn't cover it.", "The remaining notes are on the crystal's structure and ground state.", "A measured crystal that otherwise matches it is reported with a distortion to a lower symmetry, which the calculated one lacks.", "The gap in r²SCAN+rVV10 is typically 20 to 30% too narrow, by our tests."], "caution": "Some of these results are doubtful; see the notes after them.", "values": {"sites": {"Tl1": {"Vzz_1e21_V_per_m2": -9.59, "asymmetry": 0.82}, "Tl2": {"Vzz_1e21_V_per_m2": -8.53, "asymmetry": 0.82}, "Tl3": {"Vzz_1e21_V_per_m2": 5.53, "asymmetry": 0.4}, "Sb": {"Vzz_1e21_V_per_m2": 3.6, "asymmetry": 0.2, "Vzz_axis": "towards a neighbouring S", "isotope": "121Sb", "quadrupole_coupling_size_MHz": 47.3, "highest_NQR_line_MHz": 14.1}, "S1": {"Vzz_1e21_V_per_m2": 17.0, "asymmetry": 0.11, "isotope": "33S", "quadrupole_coupling_size_MHz": 28.6, "highest_NQR_line_MHz": 14.3}, "S2": {"Vzz_1e21_V_per_m2": 16.6, "asymmetry": 0.07, "isotope": "33S", "quadrupole_coupling_size_MHz": 27.8, "highest_NQR_line_MHz": 13.9}, "S3": {"Vzz_1e21_V_per_m2": 18.1, "asymmetry": 0.03, "isotope": "33S", "quadrupole_coupling_size_MHz": 30.3, "highest_NQR_line_MHz": 15.2}, "S4": {"Vzz_1e21_V_per_m2": 17.3, "asymmetry": 0.02, "isotope": "33S", "quadrupole_coupling_size_MHz": 29.0, "highest_NQR_line_MHz": 14.5}}}, "structure": {"cell": {"a": 6.261, "b": 6.353, "c": 11.623, "alpha": 94.55, "beta": 98.6, "gamma": 103.88}, "sites": [["Tl", "2i", 0.0409, 0.0566, 0.2875], ["Tl", "2i", 0.2281, 0.7766, 0.006], ["Tl", "2i", 0.291, 0.7611, 0.4867], ["Sb", "2i", 0.442, 0.4784, 0.7567], ["S", "2i", 0.1866, 0.5456, 0.2289], ["S", "2i", 0.2444, 0.3135, 0.5683], ["S", "2i", 0.2816, 0.2978, 0.9037], ["S", "2i", 0.4433, 0.8485, 0.7732]], "relaxed_in": "r²SCAN+rVV10", "starting_structure": "a measured one from the Crystallography Open Database"}, "ground_state": {"method": "r²SCAN+rVV10", "program": "dft", "energy_above_hull_meV_per_atom": 0, "magnetic_order": "none"}, "notes_on_the_results": {"notes": ["By Löwdin's projections, Sb's p orbital along the axis of Vzz holds 0.81 electrons, and the two across it 0.83 each on average. These counts move charge from anions to cations, so they compare only between sites with like neighbours, and to about 0.03 electron. In our tests an imbalance of under 0.2 electron followed the gradient poorly.", "Where the asymmetry is near 1, Vzz's sign and axis say little.", "The remaining notes are on the crystal's structure and ground state.", "The crystal's relaxation began in space group P1 with 16 atoms in the primitive cell, and ended within 0.03 Å of the higher symmetry of space group P-1."]}, "run_times": {"this_property": ["r²SCAN+rVV10 single point with electric field gradients (16 atoms, 100 k-points): 24 s on 16 vCPUs (AMD EPYC).", "r²SCAN+rVV10 single point (16 atoms, 100 k-points): 29 s on 16 vCPUs (AMD EPYC).", "Together these used 14 vCPU-minutes."]}}